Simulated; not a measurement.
{"formula": "SrMgSnSe4", "space_group": "Fdd2", "property": "the band gap in LAK, TASK, mTASK or HLE17, semilocal stand-ins for a hybrid", "method": {"name": "a meta-GGA made for gaps, starting from the crystal as relaxed in r²SCAN+rVV10", "program": "VASP 6.6.1", "settings": {"functional": "LAK"}, "run_in": "LAK", "in_general": "Each meta-GGA is self-consistent on the ground state's structure and magnetic order, without spin–orbit coupling. Against measured gaps, our mean signed errors for s–p semiconductors and for insulators over 4.5 eV were: TASK +0.1 and −0.5 eV, mTASK +0.4 and +0.5, LAK −0.2 and −2.4, HLE17 −0.3 and −1.7, and r²SCAN −0.6 and −2.5. All were low for oxides with empty d shells, and TASK averaged −0.7 in oxides and fluorides. VASP gives the levels, and our own scripts find the band edges. Any check in GPAW calls Libxc through a wrapper of our own for LAK and HLE17, and makes some of its PAW files afresh."}, "structure": {"cell": {"a": 21.787, "b": 21.918, "c": 13.425}, "sites": [["Sr", "8a", 0, 0, 0], ["Sr", "8a", 0, 0, 0.496], ["Sr", "16b", 0.0018, 0.2473, 0.9976], ["Mg", "16b", 0.0732, 0.3745, 0.283], ["Mg", "16b", 0.1126, 0.3764, 0.7501], ["Sn", "16b", 0.0693, 0.1252, 0.2067], ["Sn", "16b", 0.1151, 0.1246, 0.7473], ["Se", "16b", 0.0319, 0.1232, 0.8767], ["Se", "16b", 0.0328, 0.3758, 0.6137], ["Se", "16b", 0.037, 0.3743, 0.1026], ["Se", "16b", 0.0389, 0.1268, 0.3875], ["Se", "16b", 0.1231, 0.2147, 0.6286], ["Se", "16b", 0.1236, 0.0365, 0.6249], ["Se", "16b", 0.124, 0.0348, 0.1288], ["Se", "16b", 0.1241, 0.2146, 0.1257]], "relaxed_in": "r²SCAN+rVV10", "starting_structure": "a measured one from the Crystallography Open Database"}, "values": {"band_gap_in_LAK_in_eV": 2.78, "excess_of_the_least_direct_gap_over_the_band_gap_in_LAK_in_eV": 0}, "notes_on_the_results": {"notes": ["Band gap in LAK, by VASP, on the structure that r²SCAN+rVV10 gave: 2.78 eV, direct, at Γ.", "Band gap in r²SCAN+rVV10 itself, by our DFT code in the ground state: 2.40 eV, direct, at Γ."]}, "run_times": {"this_calculation": ["VASP, LAK ground state and band-edge search (56 atoms, 2×2×2 k-mesh): 61 min on 60 vCPUs (Intel Xeon)."]}}